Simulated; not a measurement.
{"formula": "Cs2AgMg2F7", "space_group": "I4/mmm", "property": "orbital make-up of the electronic states", "method": {"name": "r²SCAN, with Löwdin's projections of the states", "program": "our DFT code", "known_error": "In our tests on 61 crystals, our DFT code and VASP agreed within 0.05 eV on a centre and 1 point on a share nine times in ten, but another choice of orbitals often changes a share by 10 to 60% of itself, and typically moves a centre by 0.1 eV, or by 0.3 for an early metal's d and 0.7 for a metal's p."}, "notes": ["Our DFT code projects the states on free atoms' orbitals, made orthogonal by Löwdin's method, and our own script averages over energy, so counts and shares are approximate.", "A shell's centre is the mean energy of the middle 80% of its filled states, over all its element's atoms, and its marks are the means around their 10% and 90% points. Its count includes its share of the bonds, so a formally empty shell has one too.", "What a shell has below the lowest energy that is counted, as in the 2s bands of N, O and F, is left out, so its count can be short.", "Energies are from the valence-band top, and states are counted down to −12 eV, or −17 for Cs 5p. A shell may have gaps between its marks, so its centre is a mean and needn't be a level. Weight in a distant band can pull a mark far out, and the centre too.", "The shares of the highest filled and the lowest empty state are means over any states that are degenerate with them. Those within 0.3 eV can differ, since a flatter band nearby can outweigh that state.", "The empty d shell of Cs isn't projected on, so the other atoms' shares take in part of that weight.", "These states are calculated without spin–orbit coupling, which would split Cs 5p.", "The remaining notes are on the crystal's structure and ground state.", "r²SCAN puts Cu's and Ag's filled d levels too high, so such a compound's gap is typically 1 to 2 eV too narrow, and can close."], "caution": "Some of these results are doubtful; see the notes after them.", "values": {"filled_shells": {"Cs 5p": {"electrons_per_atom": 5.9, "centre_eV": -6.19, "lower_mark_eV": -6.7, "upper_mark_eV": -4.5}, "Ag 4d": {"electrons_per_atom": 10.0, "centre_eV": -0.23, "lower_mark_eV": -1.5, "upper_mark_eV": -0.1}, "F 2p": {"electrons_per_atom": 5.8, "centre_eV": -2.53, "lower_mark_eV": -4.0, "upper_mark_eV": -1.6}}, "shares_within_0.3_eV_of_the_valence_band_top_percent": {"Ag 4d": 87, "F 2p": 13}, "shares_within_0.3_eV_of_the_conduction_band_bottom_percent": {"F 2p": 9, "the rest": 91}, "shares_of_the_highest_filled_state_percent": {"Ag 4d": 84, "F 2p": 16}, "shares_of_the_lowest_empty_state_percent": {"F 2p": 7, "the rest": 93}}, "structure": {"cell": {"a": 4.065, "c": 22.686}, "sites": [["Cs", "4e", 0, 0, 0.184], ["Ag", "2a", 0, 0, 0], ["Mg", "4e", 0, 0, 0.4155], ["F", "2b", 0, 0, 0.5], ["F", "4e", 0, 0, 0.3279], ["F", "8g", 0, 0.5, 0.0836]], "relaxed_in": "r²SCAN", "starting_structure": "a calculated one from the Alexandria database"}, "ground_state": {"method": "r²SCAN", "program": "our DFT code", "energy_above_hull_meV_per_atom": 30, "magnetic_order": "none"}, "notes_on_the_results": {"notes": ["The highest energy at which Cs 5p holds most of the states is −5.60 eV, and the next band begins 0.60 eV above that.", "The rest of the states lies in shells that aren't named, such as most elements' outer s, or in no orbital, as between the atoms. At the conduction-band bottom it is so large that the named shells are a poor description. Most metals' empty p shells aren't projected on, so their neighbours' counts and shares take in part of that weight."]}, "run_times": {"this_property": ["Our DFT code, r²SCAN single point with density of states (12 atoms, 6×6×6 k-mesh, 14×14×14 k-mesh for the density of states): 24 s on 16 vCPUs (Intel Xeon)."]}}